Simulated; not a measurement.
{"formula": "Ti2NiAl", "space_group": "I4/mmm", "property": "orbital make-up of the electronic states", "method": {"name": "r²SCAN, with Löwdin's projections of the states", "program": "our DFT code", "known_error": "In our tests on 61 crystals, our DFT code and VASP agreed within 0.05 eV on a centre and 1 point on a share nine times in ten, but another choice of orbitals often changes a share by 10 to 60% of itself, and typically moves a centre by 0.1 eV, or by 0.3 for an early metal's d and 0.7 for a metal's p."}, "notes": ["Our DFT code projects the states on free atoms' orbitals, made orthogonal by Löwdin's method, and our own script averages over energy, so counts and shares are approximate.", "A shell's centre is the mean energy of the middle 80% of its filled states, over all its element's atoms, and its marks are the means around their 10% and 90% points. Its count includes its share of the bonds, so a formally empty shell has one too.", "Energies are from the Fermi level, and states are counted down to −12 eV, or −17 for Ti 3d and Al 3p. A shell may have gaps between its marks, so its centre is a mean and needn't be a level. Weight in a distant band can pull a mark far out, and the centre too.", "Densities of states are of both spins, and are converged to about 5%, except beside narrow peaks and in dips. Those at the Fermi level are averaged over about 0.1 eV, so beside a steep edge they take in its tail.", "The rest of the states lies in shells that aren't named, such as most elements' outer s, or in no orbital, as between the atoms. Most metals' empty p shells aren't projected on, so their neighbours' counts and shares take in part of that weight.", "The remaining notes are on the crystal's structure and ground state.", "r²SCAN can give a metal moments that are too large, or that the real one lacks, and can choose the wrong order."], "values": {"filled_shells": {"Ti 3d": {"electrons_per_atom": 2.9, "centre_eV": -1.51, "lower_mark_eV": -3.8, "upper_mark_eV": -0.3}, "Ni 3d": {"electrons_per_atom": 8.9, "centre_eV": -2.35, "lower_mark_eV": -3.5, "upper_mark_eV": -1.0}, "Al 3p": {"electrons_per_atom": 2.7, "centre_eV": -2.96, "lower_mark_eV": -5.3, "upper_mark_eV": -0.8}}, "states_at_the_fermi_level_per_eV_per_atom": 0.73, "mean_states_per_eV_per_atom_in_ranges_from_the_fermi_level": {"−1.5 to 0 eV": 0.95, "−0.3 to 0 eV": 0.78, "0 to 0.3 eV": 0.74, "0 to 1.5 eV": 0.74}, "shares_at_the_fermi_level_percent": {"Ti 3d": 60, "Ni 3d": 19, "Al 3p": 12, "the rest": 9}, "states_at_the_fermi_level_per_eV_per_atom_of_its_element": {"Ti 3d": 0.88, "Ni 3d": 0.57, "Al 3p": 0.34}}, "structure": {"cell": {"a": 4.165, "c": 13.441}, "sites": [["Ti", "4c", 0, 0.5, 0], ["Ti", "4e", 0, 0, 0.1396], ["Ni", "4d", 0, 0.5, 0.25], ["Al", "4e", 0, 0, 0.3548]], "relaxed_in": "r²SCAN", "starting_structure": "a calculated one from the Alexandria database"}, "ground_state": {"method": "r²SCAN", "program": "our DFT code", "energy_above_hull_meV_per_atom": 24, "magnetic_order": "antiferromagnetic"}, "notes_on_the_results": {"notes": ["Within 1.5 eV of the Fermi level the density of states, per eV and atom and averaged over about 0.1 eV, is highest (1.60) at −0.75 eV. It stays above half of that from −0.93 to −0.38 eV. Within 1.5 eV of the Fermi level it is lowest (0.46) at +1.40 eV."]}, "run_times": {"this_property": ["Our DFT code, r²SCAN single point with density of states (8 atoms, 9×9×9 k-mesh, 17×17×17 k-mesh for the density of states, spin-polarised): 63 s on 16 vCPUs (AMD EPYC)."]}}